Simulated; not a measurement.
{"formula": "Cs2AuICl6", "space_group": "I4/mmm", "property": "band gap", "method": {"name": "HSE06, without phonons or spin–orbit coupling, but for the values that name the coupling", "program": "dft", "known_error": "In our one test on a compound with trivalent Cu, Ag or Au, the mixed-valent AgO, HSE06's gap was a few tenths of an eV narrower than the measured one, though it often overstates other metals' gaps between d levels."}, "notes": ["HSE06's band edges were sought on its k-mesh, at points where the ground state's bands lie at or near their edges, and where its own levels pointed to a narrower gap. So a place that symmetry doesn't fix is usually taken from those bands, and is only rough.", "The change that spin–orbit coupling makes to the gap is from HSE06 made self-consistent with it.", "Coordinates of k are in the reciprocal axes of the conventional cell.", "The remaining notes are on the crystal's structure and ground state.", "The ground state's two gaps alone don't show whether spin–orbit coupling has inverted the bands."], "structure": {"cell": {"a": 7.567, "c": 11.327}, "sites": [["Cs", "4d", 0, 0.5, 0.25], ["Au", "2a", 0, 0, 0], ["I", "2b", 0, 0, 0.5], ["Cl", "4e", 0, 0, 0.2052], ["Cl", "8h", 0.2578, 0.2578, 0]], "relaxed_in": "r²SCAN+rVV10", "starting_structure": "a calculated one from the Alexandria database"}, "values": {"band_gap_eV": 0.74, "gap_type": "indirect", "valence_top_at": "near k = (0, 0, 0.6)", "conduction_bottom_at": "Γ", "least_direct_gap_eV": 0.83, "least_direct_gap_at": "near k = (0, 0, 0.54)", "band_gap_with_spin_orbit_eV": 0.45, "least_direct_gap_with_spin_orbit_eV": 0.55}, "ground_state": {"method": "r²SCAN+rVV10", "program": "dft", "energy_above_hull_meV_per_atom": 72, "band_gap_eV": 0.44, "band_gap_with_spin_orbit_eV": 0.22, "magnetic_order": "none"}, "notes_on_the_results": {"notes": ["In hindsight, the test on AgO probably shows no error of HSE06's."]}, "run_times": {"this_property": ["HSE06 single point with band energies, 2 runs (10 atoms, bands at 7 k-points): 21 s (75 k-points) and 22 s (3×3×3 k-mesh) on 16 vCPUs (Intel Xeon).", "HSE06+SOC single point with band energies, 3 runs (10 atoms, 75 k-points): from 82 s (bands at 2 k-points) to 1.9 min (bands at 5 k-points) on 32 vCPUs, summing to 5.2 min.", "Together these used 3.0 vCPU-hours."]}}